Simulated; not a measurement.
{"formula": "BiAsSe3", "space_group": "R3m", "property": "point defect", "of": {"defect": "As vacancy"}, "method": {"name": "r²SCAN+rVV10 supercell at one k-point, searched from several starting structures in PBEsol, corrected for its size, and set against HSE06's band edges", "program": "VASP 6.6.1, with our DFT code for the band edges and the permittivity, and pydefect 0.10.1 for the correction"}, "notes": ["Charges from +3 to −3 were calculated, in a supercell of 50 atoms whose images lie 10.5 Å apart. There, at one mean-value k-point, away from Γ, VASP relaxed 31 defect structures with PBEsol, and then, with r²SCAN+rVV10, the best at each charge that the defect held. A relaxation stops, often at its first step in the second functional, once it is predicted to gain under 4 meV more in the first or 8 meV in the second, and that gain is counted. One that runs out of steps may have up to 50 meV left. The size correction (after Kumagai and Oba) uses a static permittivity of 17 to over 200 by axis.", "At a charge of −1 or above, the vacancy's holes can bond the anions around it in many ways. So further starting structures brought those anions together, or moved one towards the empty site. The most promising new structures, if any, were also relaxed in r²SCAN+rVV10, and count where it finds them clearly lower. A still lower one isn't ruled out.", "The remaining notes are on the crystal's structure and ground state.", "The ground state's two gaps alone don't show whether spin–orbit coupling has inverted the bands.", "Without spin–orbit coupling, the gap in r²SCAN+rVV10 of a compound of Pb, Bi or Po can be far wider than the real one, as it is in PbTe and Bi₂Te₃.", "With spin–orbit coupling a gap in r²SCAN+rVV10 is usually too narrow, unless the bands are inverted, so it needn't be nearer the real one than the gap without."], "caution": "Some of these results are doubtful; see the notes after them.", "structure": {"cell": {"a": 3.954, "c": 28.77}, "sites": [["Bi", "3a", 0, 0, 0], ["As", "3a", 0, 0, 0.2044], ["Se", "3a", 0, 0, 0.3912], ["Se", "3a", 0, 0, 0.5966], ["Se", "3a", 0, 0, 0.8237]], "relaxed_in": "r²SCAN+rVV10", "starting_structure": "a calculated one, made by putting other elements into a structure from the Materials Project or the Crystallography Open Database and relaxing it with the learned potential PET-OMat"}, "values": {"host_band_gap_eV": 0.77, "stable_charges": [1, -3], "further_charges_may_be_stable": true, "transition_levels": [{"charges": "+1/-3", "above_valence_band_eV": 0.28, "below_conduction_band_eV": 0.49}], "formation_energy_with_fermi_level_at_valence_band_top_eV": {"+3": -0.41, "+1": 0.03, "-1": 0.94, "-3": 1.16}, "formation_energy_with_fermi_level_in_mid_gap_eV": 0.0, "growth_for_these_energies": {"favours_the_defect": "most", "chemical_potentials_from_elements_at_0_K_eV": {"As": -0.34}, "in_equilibrium_with": ["the phases into which the crystal would decompose, in its place", "elemental Se", "solid As₂Se₃ from the Materials Project"]}, "opposite_growth": {"chemical_potentials_from_elements_at_0_K_eV": {"As": 0.0}, "in_equilibrium_with": ["the phases into which the crystal would decompose, in its place", "elemental As"], "adds_to_formation_energy_eV": 0.34}}, "ground_state": {"method": "r²SCAN+rVV10", "program": "our DFT code", "energy_above_hull_meV_per_atom": 53, "magnetic_order": "none"}, "notes_on_the_results": {"notes": ["Aligned by the mean electrostatic potential, HSE06's valence-band top lies 0.11 eV below r²SCAN+rVV10's, and its conduction-band bottom 0.08 eV above r²SCAN+rVV10's, whose gap is 0.58 eV with the supercell's settings. These values leave out spin–orbit coupling, which narrows the ground state's gap by 0.27 eV. Unless it is said below, a deep level stays put while those edges move, so its depth changes by that edge's shift.", "The level (+1/−3) takes more than one electron at once (negative U), and there the charge 0 lies 0.49 eV higher by a hydrogen-like estimate, −1 lies 0.35 eV higher and −2 lies 0.27 eV higher by a hydrogen-like estimate.", "At a charge of −3, its 6 nearest Se (at first 2.66 to 2.84 Å away) move about 0.05 Å outwards. At a charge of +1, one Se atom nearby moves 2.5 Å, into the empty site, and then has 2 Se at 2.34 to 2.38 Å. At a charge of +3, one Se atom nearby moves 3.0 Å, into the empty site, and then has 3 Se at 2.31 to 2.79 Å.", "At a charge of −1 it or the atoms near it can rearrange, but the best such structure that was found misses being stable by 0.35 eV where it comes nearest: one Se atom nearby moves 1.3 Å, and then has 1 Se at 2.39 Å and 1 As at 2.45 Å.", "These energies put the crystal 53 meV per atom above its competing phases of other formulas, so it is taken as level with them, which narrows the chemical potentials' range or fixes them.", "The following capture's numbers are only for information, and aren't settled, since the energy of one of its two charges isn't. At a charge of +3 the defect can capture an electron from the conduction-band bottom, which frees 0.42 eV. The atoms then move, by 5.0 amu^½ Å in mass-weighted distance, and give 0.34 eV to phonons, so the emission peaks at 0.08 eV. Of that relaxation, 0.05 eV is the correction for the cell's size, mostly for the ions' polarisation beyond it. The motion and its forces are only those within the cell. By the forces that set off that motion, the phonons' mean energy is 14 meV, and so the Huang–Rhys factor is 24. That makes the band 0.16 eV wide at half its height in the cold, and 0.32 eV at 300 K. The two states' parabolas cross 0.01 eV up, which is the classical barrier to capture without light. Any error in HSE06's gap passes into these energies. This capture is at the level (+3/+2), 0.35 eV above the valence-band top and 0.42 eV below the conduction-band bottom. That isn't among the levels above, since the state at a charge of +2 misses being stable by 0.13 eV where it comes nearest. In that state, with one unpaired electron, one Se atom nearby moves 2.6 Å, into the empty site, and then has 2 Se at 2.33 to 2.37 Å.", "The charge +2 misses being stable by 0.13 eV. But its hole is taken to move with the valence-band top from r²SCAN to HSE06, which adds 0.11 eV, while those at +3 aren't, in much the same structure. So it may be stable, and its energy and levels aren't settled. Whether a charge more positive than +1 is stable isn't known, since that turns on an energy that this method can't give.", "These numbers aren't settled, and are only for information. With the Fermi level at the valence-band top, the formation energy came out at −0.06 eV at a charge of +2. Counted from the valence-band top, the runs put the level (+3/+1) at 0.22 eV.", "With the Fermi level less than 0.39 eV below the conduction-band bottom its energy is below zero, so it would form until it had pushed the Fermi level back. No growth is in equilibrium with so unstable a crystal. Its own atoms' chemical potentials are on average 0.05 eV higher than those that are used, and one element's may be many times that, which would shift the formation energies, but not the levels.", "At a charge of +3 it has in effect become Se on As's site beside a vacancy of Se. No barrier to that change was calculated, so a plain vacancy may persist, with other levels. Only the nearest neighbours are listed, so longer bonds may be left out."], "on_the_method": {"known_error": "This sort of defect wasn't checked systematically, but donors' levels deeper than 0.1 eV were 0.4 eV from measured ones on average, and anion vacancies' 0.6 eV; formation energies were 0.5 eV off for Schottky and Frenkel pairs, nearly all in halides, and a like calculation of neutral oxygen vacancies was 0.8 eV off."}}, "run_times": {"this_property": ["Our DFT code, r²SCAN single point (5 atoms, 100 k-points): 7 s on 4 vCPUs (Intel Xeon Platinum 8259CL).", "Our DFT code, r²SCAN single point (5 atoms, 392 k-points): 14 s on 4 vCPUs (AMD EPYC).", "Our DFT code, r²SCAN single point with band energies, 3 runs (5 atoms): from 8 s (169 k-points, bands at 4 k-points) to 18 s (242 k-points, bands at 104 k-points) on 4 vCPUs (AMD EPYC), summing to 37 s.", "Our DFT code, HSE06 single point with band energies (5 atoms, 121 k-points, bands at 4 k-points): 78 s on 16 vCPUs (AMD EPYC).", "Our DFT code, r²SCAN DFPT Γ-point phonons, permittivity and Born charges with their ground state (5 atoms, 392 k-points, 2,646-point k-mesh for the density and further k-points of its own for the field's response): 68 s on 16 vCPUs (AMD EPYC).", "Our DFT code, r²SCAN DFPT Γ-point phonons with their ground state (5 atoms, 1,350 k-points): 71 s on 16 vCPUs (AMD EPYC).", "pydefect, finite-size charge corrections, 37 runs: 2 to 6 s each on 4 vCPUs, summing to 1.8 min.", "Its runs, timed or not, include those on the perfect crystal, and any on an element, but not those behind its hull of competing phases."]}}